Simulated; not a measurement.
{"property": "binding energies and charge levels of a defect pair", "host": "silicon", "formula": "Si", "space_group": "Fd-3m", "defect": "Au on a site of Si next to an interstitial Mn", "symbol": "Au_Si–Mn_i", "method": "The defects' values and the gaps are calculated by DFT, and not measured. The main ones are the hybrid HSE06's, with r²SCAN's beside them where those were obtained. The program is the DFT code, a plane-wave PAW code, at 420 eV, with one mean-value k-point in each supercell. In every functional the cell is held at r²SCAN's lattice, and the host's sites and the distances between them are r²SCAN's. At each charge r²SCAN relaxed many starts in the small cell (sites, bonds made or broken, spins and random moves), and the best of those in the main cell. HSE06 then relaxed the best few at the charges that might be stable, with further starts where a carrier might settle on one atom. In the main cell the lowest states' energies add r²SCAN's change from that k-point to a 2×2×2 mesh. Charged cells have Kumagai and Oba's correction (Phys. Rev. B 89, 195205), by our own code, with the static permittivity. Band edges are the perfect crystal's in the same functional, a hybrid's from a coarse mesh plus r²SCAN's change to a fine one, and they aren't shifted to the measured gap. As a check of the size, r²SCAN's lowest structures were relaxed again in the large cell. There is no spin–orbit coupling, dispersion term or vibrational energy. Each run's spin is collinear and fixed. Open shells with no net spin were tried only on dangling bonds in a covalent crystal, or where some moments had turned over by themselves. Holes on separate anions were mostly tried only with parallel spins, so their net spin is undecided.", "known_error": "Against 60 measured levels of pairs, most of them in Si and none a deep one in an oxide, this method's HSE06 missed by 0.09 eV on average and by at most 0.42, so close levels or spins may be in the wrong order, and 14 of the 60 came out metastable or at or beyond a band's edge. Against 18 measured binding energies HSE06 missed by 0.21 eV on average and by at most 0.74, nearly always binding too strongly. Other functionals' values weren't checked against measurements. Levels in wide-gap oxides and nitrides are probably less sure, since they move with the share of exact exchange. The large cell moved about 95% of r²SCAN's levels and bindings by 0.09 eV or less, though it tends to move a layered host's further. Searching 61 defects again, with three times the random moves, found a lower state in HSE06 for 5 of them, by 0.2 to 0.5 eV, and at 7 of 183 stable charges.", "definitions": "The two parts are nearest neighbours of their kinds of site, and an interstitial lies beside its partner or on an atom beside it. A binding energy is the separate parts' energy less the pair's, so it's positive where they attract. At a fixed charge the parts share it in the cheapest way that their counted states allow, which may leave a hole (h⁺) or an electron (e⁻) to the crystal. At a given Fermi level each has its own stable charge, and electrons come and go at that level. A neutral defect is the lowest of its neutral state and its charged ones with their carriers given to the crystal, at the band's edge or self-trapped. Each charge has the lowest sites, shape and spin that were found for it, so a level may join states on unlike sites. Levels are thermodynamic. Stable charges, structures and unlabelled values are HSE06's. A level at or just beyond an edge is of a localised state, and may lie inside the real gap, above all where HSE06's is too narrow. Another functional's values are for the same charges, from its own valence band, and may lie outside its own gap. They're left out where no such state was obtained in it, or its lowest isn't counted. A state isn't counted if a carrier has over 30% of its weight spread on the far half of the atoms, so shallow, hydrogen-like levels are missing, and such a donor or acceptor shows as charged across the gap. Nor is one in which the host breaks down at an extreme charge, by joining its anions with more holes than the parts bring or by further atoms leaving their sites, though most that have a milder charge's shape do count, as do most pairs with v_O at +2. Such states weren't searched in full. A state's energy is its cell's less the perfect cell's, with its electrons exchanged at the valence band's top and no reservoir for its atoms. Its nearest atoms are in Å from its middle. An atom's moment is the spin in its share of the cell, which can be a neighbour's dangling bond's. A small v is a vacancy.", "notes_with_values_in_HSE06_unless_they_name_another_method": ["Some of these results are doubtful; see the notes after them."], "band_gap_eV": {"HSE06": 1.14, "r2SCAN": 0.77}, "binding_energies": {"at_fixed_charge": [{"reaction": "Au_Si(0) + Mn_i(+1) → Au_Si–Mn_i(+1)", "binding_eV": {"HSE06": 1.42, "r2SCAN": 1.26, "r2SCAN_in_the_large_cell": 1.28}}, {"reaction": "Au_Si(-1) + Mn_i(+1) → Au_Si–Mn_i(0)", "binding_eV": {"HSE06": 1.64, "r2SCAN": 1.46, "r2SCAN_in_the_large_cell": 1.44}}, {"reaction": "Au_Si(-1) + Mn_i(0) → Au_Si–Mn_i(-1)", "binding_eV": {"HSE06": 1.79, "r2SCAN": 1.28, "r2SCAN_in_the_large_cell": 1.26}}], "by_fermi_level_in_HSE06": [{"fermi_level": "the valence band's top", "reaction": "Au_Si(+1) + Mn_i(+2) + 2 e⁻ → Au_Si–Mn_i(+1)", "binding_eV": {"HSE06": 0.83}}, {"fermi_level": "mid-gap", "reaction": "Au_Si(0) + Mn_i(+1) + e⁻ → Au_Si–Mn_i(0)", "binding_eV": {"HSE06": 1.54}}, {"fermi_level": "the conduction band's bottom", "reaction": "Au_Si(-1) + Mn_i(0) → Au_Si–Mn_i(-1)", "binding_eV": {"HSE06": 1.79}}], "between_neutral_defects_in_HSE06": {"binding_eV": {"HSE06": 1.92}, "with_their_carriers_in_the_crystal": []}}, "stable_charges_in_HSE06": [1, 0, -1], "charge_transition_levels": [{"transition": "(+1/0)", "above_valence_band_eV": {"HSE06": 0.46, "r2SCAN": 0.32, "r2SCAN_in_the_large_cell": 0.34}, "below_conduction_band_in_HSE06_eV": 0.69}, {"transition": "(0/-1)", "above_valence_band_eV": {"HSE06": 0.82, "r2SCAN": 0.65, "r2SCAN_in_the_large_cell": 0.65}, "below_conduction_band_in_HSE06_eV": 0.33}], "levels_at_or_just_beyond_an_edge_in_HSE06": [{"transition": "(+2/+1)", "above_valence_band_eV": {"HSE06": -0.07, "r2SCAN": -0.14}, "below_conduction_band_in_HSE06_eV": 1.21}], "parts_alone": {"Au_Si": {"stable_charges_in_HSE06": [1, 0, -1], "charge_transition_levels": [{"transition": "(+1/0)", "above_valence_band_eV": {"HSE06": 0.19, "r2SCAN": 0.08, "r2SCAN_in_the_large_cell": 0.1}, "below_conduction_band_in_HSE06_eV": 0.96}, {"transition": "(0/-1)", "above_valence_band_eV": {"HSE06": 0.68, "r2SCAN": 0.52, "r2SCAN_in_the_large_cell": 0.51}, "below_conduction_band_in_HSE06_eV": 0.46}], "levels_at_or_just_beyond_an_edge_in_HSE06": [{"transition": "(+2/+1)", "above_valence_band_eV": {"HSE06": -0.08, "r2SCAN": -0.15, "r2SCAN_in_the_large_cell": -0.1}, "below_conduction_band_in_HSE06_eV": 1.23}, {"transition": "(-1/-2)", "above_valence_band_eV": {"HSE06": 1.18, "r2SCAN": 0.94, "r2SCAN_in_the_large_cell": 0.93}, "below_conduction_band_in_HSE06_eV": -0.04}]}, "Mn_i": {"stable_charges_in_HSE06": [2, 1, 0], "charge_transition_levels": [{"transition": "(+2/+1)", "above_valence_band_eV": {"HSE06": 0.41, "r2SCAN": 0.03, "r2SCAN_in_the_large_cell": 0.03}, "below_conduction_band_in_HSE06_eV": 0.74}, {"transition": "(+1/0)", "above_valence_band_eV": {"HSE06": 0.96, "r2SCAN": 0.47, "r2SCAN_in_the_large_cell": 0.46}, "below_conduction_band_in_HSE06_eV": 0.18}]}}, "states": [{"method": "HSE06, with r²SCAN's change to the finer mesh in its energy", "charge": 3, "stable_for_fermi_levels_eV": null, "net_spin_μB": 5, "structure": "One Mn lies between the sites, with 9 Si at 2.49 to 2.78 Å and 1 Au at 2.60 Å. One Au lies on a 4-fold site of Si, with 4 Si at 2.35 to 2.51 Å and 1 Mn at 2.60 Å. Those two atoms are 2.60 Å apart. Its largest moments, in μB, are 4.20 on Mn.", "energy_eV": {"HSE06": -16411.543}, "of_which_Kumagai_Oba_correction_eV": 1.09}, {"method": "HSE06", "charge": 2, "stable_for_fermi_levels_eV": null, "net_spin_μB": 4, "structure": "One Mn lies between the sites, with 9 Si at 2.48 to 2.82 Å and 1 Au at 2.59 Å. One Au lies on a 4-fold site of Si, with 4 Si at 2.34 to 2.50 Å and 1 Mn at 2.59 Å. Those two atoms are 2.59 Å apart. Its largest moments, in μB, are 4.14 on Mn, -0.14 on Au, -0.13 on Si and -0.13 on Si.", "energy_eV": {"HSE06": -16412.095}, "of_which_Kumagai_Oba_correction_eV": 0.577}, {"method": "HSE06, with r²SCAN's change to the finer mesh in its energy", "charge": 1, "stable_for_fermi_levels_eV": [0.0, 0.46], "net_spin_μB": 3, "structure": "One Au lies on a 4-fold site of Si, with 4 Si at 2.34 to 2.50 Å and 1 Mn at 2.57 Å. One Mn lies between the sites, with 9 Si at 2.51 to 2.77 Å and 1 Au at 2.57 Å. Those two atoms are 2.57 Å apart. Its largest moments, in μB, are 4.09 on Mn, -0.27 on Au, -0.18 on Si, -0.18 on Si and -0.18 on Si.", "energy_eV": {"HSE06": -16412.165}, "of_which_Kumagai_Oba_correction_eV": 0.204, "nearest_atoms": ["Au 0.74 0.74 -0.74", "Mn -0.74 -0.74 0.74", "Si 2.09 2.09 -2.09", "Si 1.98 -0.79 0.79", "Si -0.79 -0.79 -1.98", "Si -0.79 1.98 0.79", "Si -2.20 0.69 2.20", "Si 0.68 -2.20 2.20", "Si -2.20 -2.20 -0.69", "Si -3.51 -0.75 0.75", "Si -0.75 -0.75 3.51", "Si -0.75 -3.51 0.75"], "next_state_found": {"method": "HSE06, with r²SCAN's change to the finer mesh in its energy", "higher_by_eV": {"HSE06": 0.28}, "net_spin_μB": 5, "structure": "One Au lies on a 4-fold site of Si, with 4 Si at 2.34 to 2.50 Å and 1 Mn at 2.58 Å. One Mn lies between the sites, with 9 Si at 2.48 to 2.88 Å and 1 Au at 2.58 Å. Those two atoms are 2.58 Å apart. Its largest moments, in μB, are 4.18 on Mn and 0.25 on Si."}}, {"method": "HSE06, with r²SCAN's change to the finer mesh in its energy", "charge": 0, "stable_for_fermi_levels_eV": [0.46, 0.82], "net_spin_μB": 4, "structure": "One Au lies on a 4-fold site of Si, with 4 Si at 2.33 to 2.46 Å and 1 Mn at 2.54 Å. One Mn lies between the sites, with 9 Si at 2.50 to 2.77 Å and 1 Au at 2.54 Å. Those two atoms are 2.54 Å apart. Its largest moments, in μB, are 4.13 on Mn, -0.13 on Au, -0.12 on Si and -0.12 on Si.", "energy_eV": {"HSE06": -16411.707}, "of_which_Kumagai_Oba_correction_eV": 0, "nearest_atoms": ["Au -0.75 0.73 -0.73", "Mn 0.75 -0.73 0.73", "Si -2.06 2.09 -2.09", "Si -2.02 -0.75 0.74", "Si 0.82 2.00 0.69", "Si 0.81 -0.69 -2.00", "Si 2.20 -2.15 -0.72", "Si 2.20 0.73 2.15", "Si -0.73 -2.16 2.16", "Si 0.74 -0.73 3.46", "Si 0.74 -3.46 0.73", "Si 3.51 -0.72 0.72"], "next_state_found": {"method": "HSE06, with r²SCAN's change to the finer mesh in its energy", "higher_by_eV": {"HSE06": 0.23}, "net_spin_μB": 6, "structure": "One Au lies on a 4-fold site of Si, with 4 Si at 2.34 to 2.45 Å and 1 Mn at 2.55 Å. One Mn lies between the sites, with 9 Si at 2.47 to 2.82 Å and 1 Au at 2.55 Å. Those two atoms are 2.55 Å apart. Its largest moments, in μB, are 4.22 on Mn, 0.22 on Si, 0.21 on Au and 0.18 on Si."}}, {"method": "HSE06, with r²SCAN's change to the finer mesh in its energy", "charge": -1, "stable_for_fermi_levels_eV": [0.82, 1.14], "net_spin_μB": 5, "structure": "One Au lies on a 4-fold site of Si, with 4 Si at 2.33 to 2.43 Å and 1 Mn at 2.52 Å. One Mn lies between the sites, with 9 Si at 2.50 to 2.76 Å and 1 Au at 2.52 Å. Those two atoms are 2.52 Å apart. Its largest moments, in μB, are 4.17 on Mn.", "energy_eV": {"HSE06": -16410.891}, "of_which_Kumagai_Oba_correction_eV": -0.009, "nearest_atoms": ["Au -0.73 0.73 -0.73", "Mn 0.73 -0.73 0.73", "Si -2.08 2.06 -2.06", "Si 0.72 -0.73 -2.03", "Si -2.04 -0.72 0.72", "Si 0.72 2.03 0.73", "Si 2.15 0.76 2.15", "Si 2.14 -2.15 -0.76", "Si -0.77 -2.15 2.15", "Si 3.45 -0.72 0.72", "Si 0.71 -0.72 3.46", "Si 0.71 -3.46 0.72"], "next_state_found": {"method": "HSE06", "higher_by_eV": {"HSE06": 0.34}, "net_spin_μB": 5, "structure": "One Au lies on a 4-fold site of Si, with 4 Si at 2.37 to 2.43 Å and 1 Mn at 2.64 Å. One Mn lies between the sites, with 9 Si at 2.45 to 2.80 Å and 1 Au at 2.64 Å. Those two atoms are 2.64 Å apart. Its largest moments, in μB, are 4.09 on Mn, 0.10 on Si and 0.10 on Si."}}, {"method": "HSE06, with r²SCAN's change to the finer mesh in its energy", "charge": -2, "stable_for_fermi_levels_eV": null, "net_spin_μB": 4, "structure": "One Au lies on a 4-fold site of Si, with 4 Si at 2.37 to 2.43 Å and 1 Mn at 2.66 Å. One Mn lies between the sites, with 9 Si at 2.45 to 2.77 Å and 1 Au at 2.66 Å. Those two atoms are 2.66 Å apart. Its largest moments, in μB, are 3.88 on Mn.", "energy_eV": {"HSE06": -16409.067}, "of_which_Kumagai_Oba_correction_eV": 0.16}], "search": {"charges_tried": [-4, -3, -2, -1, 0, 1, 2, 3, 4], "r2SCAN_relaxations_in_the_small_cell": 492, "r2SCAN_relaxations_in_the_main_cell": 54, "HSE06_relaxations": 17}, "host_crystal": {"lattice": "relaxed in r²SCAN", "primitive_cell_Å": ["0.0000 2.7221 -2.7221", "-2.7221 -2.7221 0.0000", "0.0000 2.7221 2.7221"], "atoms_Å": ["Si -2.0415 0.6805 -2.0416", "Si -0.6805 2.0416 2.0416"], "static_permittivity_in_r2SCAN_xx_yy_zz": [11.7, 11.7, 11.7], "supercells": {"small": {"atoms": 64, "nearest_image_Å": 10.9}, "main": {"atoms": 216, "nearest_image_Å": 16.3, "matrix": [[-3, -6, -3], [-3, 0, 3], [-3, 0, -3]], "k_point": [0.23, -0.23, -0.25]}, "large": {"atoms": 512, "nearest_image_Å": 21.8}}}, "notes_on_the_results": {"notes_with_values_in_HSE06_unless_they_name_another_method": ["Au_Si–Mn_i(+2) has another spin within 0.1 eV, so its spin is undecided.", "Au_Si–Mn_i(+2) is at one k-point alone, with no change to the finer mesh.", "Au_Si(+1) has another spin within 0.1 eV, so its spin is undecided.", "Au_Si(0) has another spin within 0.1 eV, so its spin is undecided.", "Au_Si(-1) has another spin within 0.1 eV, so its spin is undecided."]}, "run_times": ["search of many r²SCAN relaxations, four at a time, in the small cell, 14 runs (64 to 65 atoms): 636 to 2,123 s each on 16 vCPUs (AMD EPYC).", "r²SCAN relaxation, in the main cell, 55 runs: 70 to 561 s each on 8 vCPUs (AMD EPYC).", "HSE06 band edges, in the primitive cell (2 atoms): 7 s on 32 vCPUs (AMD EPYC).", "r²SCAN band edges, in the primitive cell, 2 runs (2 atoms): 6 to 14 s each on 32 vCPUs (AMD EPYC).", "HSE06 relaxation, in the main cell, 18 runs: 7 to 40 s each on one H100.", "r²SCAN single point, in the main cell on 2×2×2 k-points, 28 runs: 87 to 427 s each on 16 vCPUs (AMD EPYC).", "r²SCAN single point, in the main cell, 11 runs: 100 to 193 s each on 8 vCPUs (AMD EPYC).", "r²SCAN relaxation, in the large cell: 113 s on 32 vCPUs (AMD EPYC).", "r²SCAN relaxation, in the large cell, 5 runs: 17 to 23 s each on one H100."]}